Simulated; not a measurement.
{"formula": "Cs4V2O3S4", "space_group": "Pnma", "property": "orbital make-up of the electronic states", "method": {"name": "r²SCAN+rVV10, with Löwdin's projections of the states", "program": "our DFT code", "known_error": "In our tests on 61 crystals, our DFT code and VASP agreed within 0.05 eV on a centre and 1 point on a share nine times in ten, but another choice of orbitals often changes a share by 10 to 60% of itself, and typically moves a centre by 0.1 eV, or by 0.3 for an early metal's d and 0.7 for a metal's p."}, "notes": ["Our DFT code projects the states on free atoms' orbitals, made orthogonal by Löwdin's method, and our own script averages over energy, so counts and shares are approximate.", "A shell's centre is the mean energy of the middle 80% of its filled states, over all its element's atoms, and its marks are the means around their 10% and 90% points. Its count includes its share of the bonds, so a formally empty shell has one too.", "What a shell has below the lowest energy that is counted, as in the 2s bands of N, O and F, is left out, so its count can be short.", "Energies are from the valence-band top, and states are counted down to −12 eV, or −17 for Cs 5p. A shell may have gaps between its marks, so its centre is a mean and needn't be a level. Weight in a distant band can pull a mark far out, and the centre too.", "The shares of the highest filled and the lowest empty state are means over any states that are degenerate with them. Those within 0.3 eV can differ, since a flatter band nearby can outweigh that state.", "The rest of the states lies in shells that aren't named, such as most elements' outer s, or in no orbital, as between the atoms. Most metals' empty p shells aren't projected on, so their neighbours' counts and shares take in part of that weight.", "The empty d shell of Cs isn't projected on, so the other atoms' shares take in part of that weight.", "These states are calculated without spin–orbit coupling, which would split Cs 5p.", "The remaining notes are on the crystal's structure and ground state.", "In our tests on thirteen oxides of pentavalent V, the gap in r²SCAN was from 13% narrower than the measured one to 30% wider, and more often wider."], "structure": {"cell": {"a": 13.287, "b": 8.718, "c": 12.234}, "sites": [["Cs", "4c", 0.0615, 0.25, 0.1416], ["Cs", "4c", 0.1616, 0.25, 0.4362], ["Cs", "4c", 0.336, 0.25, 0.0025], ["Cs", "4c", 0.4108, 0.25, 0.6458], ["V", "8d", 0.1648, 0.053, 0.7505], ["O", "4c", 0.2021, 0.25, 0.7357], ["O", "8d", 0.2421, 0.0524, 0.206], ["S", "8d", 0.0315, 0.0152, 0.6541], ["S", "8d", 0.1352, 0.0055, 0.9202]], "relaxed_in": "r²SCAN+rVV10", "starting_structure": "a measured one from the Crystallography Open Database"}, "values": {"filled_shells": {"Cs 5p": {"electrons_per_atom": 6.0, "centre_eV": -7.37, "lower_mark_eV": -7.8, "upper_mark_eV": -6.9}, "V 3d": {"electrons_per_atom": 3.3, "centre_eV": -3.03, "lower_mark_eV": -5.6, "upper_mark_eV": -1.3}, "O 2p": {"electrons_per_atom": 4.8, "centre_eV": -3.33, "lower_mark_eV": -4.8, "upper_mark_eV": -1.5}, "S 3p": {"electrons_per_atom": 4.9, "centre_eV": -1.22, "lower_mark_eV": -2.4, "upper_mark_eV": -0.3}}, "shares_within_0.3_eV_of_the_valence_band_top_percent": {"S 3p": 87, "O 2p": 7, "V 3d": 2, "the rest": 4}, "shares_within_0.3_eV_of_the_conduction_band_bottom_percent": {"V 3d": 66, "S 3p": 25, "O 2p": 2, "the rest": 7}, "shares_of_the_highest_filled_state_percent": {"S 3p": 89, "O 2p": 7, "V 3d": 1, "the rest": 3}, "shares_of_the_lowest_empty_state_percent": {"V 3d": 66, "S 3p": 25, "O 2p": 2, "the rest": 7}}, "ground_state": {"method": "r²SCAN+rVV10", "program": "our DFT code", "energy_above_hull_meV_per_atom": 0, "magnetic_order": "none"}, "notes_on_the_results": {"notes": ["The highest energy at which Cs 5p holds most of the states is −6.96 eV, and the next band begins 1.80 eV above that."]}, "run_times": {"this_property": ["Our DFT code, r²SCAN+rVV10 single point with density of states (52 atoms, 3×3×3 k-mesh, 175-point k-mesh for the density of states): 3.5 min on 16 vCPUs (AMD EPYC)."]}}